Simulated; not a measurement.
{"formula": "ReB4", "space_group": "P6_3/mmc", "property": "the elastic constants, and the bulk, shear and Young's moduli", "method": {"name": "small strains, starting from the crystal as relaxed in PBEsol", "program": "our DFT code", "run_in": "PBEsol", "as_run": ["Our DFT code strained the relaxed crystal, in PBEsol."], "by_quantity": ["bulk modulus: PBEsol, Hill's mean"], "in_general": "The cell is strained slightly along each independent direction, its atoms are relaxed, and the elastic constants are read from the stresses, in the ground state's own method and magnetic order. The moduli are Hill's means for a dense polycrystal at 0 K. They say how a perfect crystal gives at first, and nothing of when it yields or breaks. Our DFT code, VASP or ABINIT gives the forces and stresses, and our own scripts fit the constants to them. Outside our DFT code they also relax the atoms, and they correct VASP's stress for its cutoff."}, "notes": ["Our DFT code strained the relaxed crystal, in PBEsol."], "structure": {"cell": {"a": 2.915, "c": 10.783}, "sites": [["Re", "2c", "1/3", "2/3", 0.25], ["B", "4f", "1/3", "2/3", 0.042], ["B", "4f", "1/3", "2/3", 0.6156]], "relaxed_in": "PBEsol", "starting_structure": "a guess, made by putting its elements into the structure of WB4 from the Open Quantum Materials Database"}, "values": {"bulk_modulus_in_GPa": 324, "shear_modulus_in_GPa": 234, "Young's_modulus_in_GPa": 566}, "notes_on_the_results": {"notes": ["Elastic constants in GPa (atoms relaxed under strains of about 2%, x along a and y in the plane of a and b): C₁₁ = 589, C₁₂ = 136, C₁₃ = 127, C₃₃ = 1042, C₄₄ = 189.", "A polycrystal, by Hill's mean: bulk modulus 324 GPa, shear modulus 234 GPa, Young's modulus 566 GPa, Poisson's ratio 0.21."]}, "run_times": {"this_calculation": ["Our DFT code, PBEsol relaxation in a fixed cell for the elastic constants, 4 runs (10 atoms, 3,703 k-points): from 5 s (4 steps) to 27 s (5 steps) on 16 vCPUs (AMD EPYC), summing to 58 s."]}}